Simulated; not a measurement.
{"formula": "Mg4HfIn7", "space_group": "P-3m1", "property": "Bader charges", "method": {"name": "r²SCAN, with Bader's analysis of the density", "program": "our DFT code", "known_error": "In our tests on over 100 crystals, our DFT code's and VASP's mean charges of an element differed by 0.01 e in the median, and by about 0.3 e at most, in perchlorates, where our DFT code's match a calculation with all the electrons."}, "notes": ["Sites are numbered by element in the order of the structure's list, and are given only where an element's atoms differ by 0.05 e or more.", "A Bader charge is not an oxidation state: in a salt it's usually smaller, and in an alloy it also counts how the atoms share the space.", "Our own script averages the atoms' charges, and gives any maximum of the density on a bond between two like atoms of a non-metal or metalloid to those atoms.", "Electrons between the atoms, as in an electride, count as an atom's unless the density has a maximum there.", "The values leave out spin–orbit coupling."], "values": {"mean_charges_e": {"Mg": 1.39, "Hf": 0.73, "In": -0.9}, "charges_of_unlike_sites_e": {"In1": -1.49, "In2": -0.61, "In3": -0.64, "In4": -1.15}, "mean_basin_volumes_Å3": {"Mg": 8.7, "Hf": 20.7, "In": 32.1}}, "structure": {"cell": {"a": 3.326, "c": 29.22}, "sites": [["Mg", "2d", "1/3", "2/3", 0.1651], ["Mg", "2d", "1/3", "2/3", 0.4181], ["Hf", "1a", 0, 0, 0], ["In", "1b", 0, 0, 0.5], ["In", "2c", 0, 0, 0.2487], ["In", "2d", "1/3", "2/3", 0.6655], ["In", "2d", "1/3", "2/3", 0.9164]], "relaxed_in": "r²SCAN", "starting_structure": "a calculated one from the Alexandria database"}, "ground_state": {"method": "r²SCAN", "program": "our DFT code", "energy_above_hull_meV_per_atom": 78, "magnetic_order": "none"}, "run_times": {"this_property": ["Our DFT code, r²SCAN single point with Bader charges (12 atoms, 441 k-points): 18 s on 16 vCPUs (AMD EPYC)."]}}